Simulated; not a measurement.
{"formula": "Cr2AlC", "space_group": "P6_3/mmc", "property": "relaxed structure and ground state", "method": {"name": "LAK", "program": "VASP 6.6.1", "in_general": "The crystal is relaxed with density functional theory in VASP, a plane-wave PAW code, using LAK, a meta-GGA functional, with spin. DFT starts from a learned potential's guess (PET-MAD or PET-OMat) where that lies near the starting structure, and from the starting structure too where the guess goes far. A few collinear magnetic orders are tried wherever a moment survives, and the relaxation keeps the starting symmetry unless such an order lowers it. All this is at 0 K, for perfectly ordered crystals, without zero-point energy, spin–orbit coupling, a Hubbard U or long-range dispersion forces. VASP gives the energies, forces and stresses, and our own optimiser moves the atoms and the cell, with the stress corrected for the finite cutoff."}, "values": {"volume_Å3_per_atom": 11.85, "density_g_per_cm3": 5.01, "formation_energy_eV_per_atom": 0.004, "band_gap_eV": 0.0, "magnetic_order": "antiferromagnetic", "net_spin_moment_μB_per_formula_unit": 0.0, "largest_atomic_spin_moment_μB": 1.89}, "structure": {"cell": {"a": 2.866, "c": 13.328}, "sites": [["Cr", "4f", "1/3", "2/3", 0.5888], ["Al", "2c", "1/3", "2/3", 0.25], ["C", "2a", 0, 0, 0]], "relaxed_in": "LAK", "starting_structure": "a calculated one from the Materials Project", "before_relaxation": {"space_group": "P6_3/mmc", "cell": {"a": 2.825, "c": 12.601}, "sites": [["Cr", "4f", "1/3", "2/3", 0.5851], ["Al", "2c", "1/3", "2/3", 0.25], ["C", "2a", 0, 0, 0]]}}, "notes_on_the_results": {"notes": ["Relaxed Cr₂AlC: space group P6_3/mmc, 8 atoms in the primitive cell, 11.85 Å³ per atom, 5.01 g/cm³", "Neighbours: Cr has 3 C at 2.03 Å, 3 Al at 2.71 Å and 9 Cr (6 at 2.87 and 3 at 2.89 Å). Al has 6 Cr at 2.71 Å and 6 Al at 2.87 Å [anticuboctahedron]. C has 6 Cr at 2.03 Å [CCr₆ octahedron].", "Formation energy: 0.004 eV per atom, from antiferromagnetic bcc Cr (space group Im-3m), fcc Al (space group Fm-3m) and graphite (space group P6_3/mmc).", "Magnetism: antiferromagnetic, with no net moment. Spins are opposed in 2/3 of the Cr–Cr pairs at 2.87 Å and in 1/3 at 2.89 Å. The moments within atomic spheres, whose radii are about 0.4 of each atom's shortest bond and so grow with it, are Cr ±1.89, Al ±0.04 μB.", "This is the lowest state found from 22 collinear starts (one more did not converge). On one structure close to the final one, rougher runs with fewer k-points give the states these energies in meV per Cr, by the share of Cr–Cr pairs that are opposed: this order (2/3 at 2.87 Å, 1/3 at 2.89 Å and none at 4.30 Å), −131; none at 2.87 Å, all at 2.89 Å and none at 4.30 Å, −34; 2/3 at 2.87 Å, 1/3 at 2.89 Å and all at 4.30 Å, −0.7; parallel, 0. With each relaxed and with the full k-points, this state lies 105 meV per Cr below parallel spins. The list leaves out further states, from +27 up.", "Parallel spins gain 19.6 meV per Cr when they are relaxed from the opposed order's structure and larger moments. The comparison of the orders is with that state.", "This order strains the crystal by up to 0.6% and shifts atoms by up to 0.04 Å, which is averaged out in the structure above.", "Band gap (LAK): none, so it is a metal. The density of states at the Fermi level, averaged over about 0.1 eV, is 0.40 per eV per atom."]}, "run_times": {"this_calculation": ["VASP, LAK single point, 21 runs (8 atoms): from 81 s (363 k-points, light settings) to 24 min (363 k-points, spin-polarised, light settings) on 4 vCPUs, summing to 1.7 h.", "VASP, LAK single point, 11 runs (16 atoms, spin-polarised): from 4.7 min (162 k-points, light settings) to 18 min (216 k-points, light settings) on 16 vCPUs, summing to 98 min.", "The learned potential PET-OMat, finite-difference Hessian to precondition DFT's relaxation, 8 runs: from 7 s to 14 s (both of those: 8 atoms) on 4 vCPUs (Intel Xeon), summing to 71 s.", "VASP, LAK relaxation, 8 runs (spin-polarised): from 5.9 min (8 atoms, 363 k-points, 4 steps) to 3.2 h (16 atoms, 108 k-points, 8 steps) on 16 vCPUs, summing to 4.8 h.", "VASP, LAK single point, with its SCF unconverged, 2 runs (8 atoms, 363 k-points, spin-polarised, light settings): 97 min to 1.9 h each on 4 vCPUs.", "VASP, check of an input that wasn't run, unfinished: 2 s on 4 vCPUs (AMD EPYC).", "VASP, LAK single point with band energies (16 atoms, 224 k-points, bands at 138 k-points, spin-polarised): 50 min on 16 vCPUs (Intel Xeon).", "Together these used 137 vCPU-hours."]}}